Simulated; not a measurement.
{"formula": "BaMoO4", "space_group": "C2/m", "property": "band gap under pressure", "method": {"name": "r²SCAN, from cells of slightly less and more volume with the shape and atoms relaxed, at 0 K", "program": "dft", "known_error": "In our tests of r²SCAN on nine mostly stiff crystals without moments, the gap's dE/d ln V was on average 1.0 eV from the measured one and its dE/dP 7 meV per GPa, though a soft crystal's error per GPa can be many times that."}, "notes": ["The remaining notes are on the crystal's structure and ground state.", "In a wide-gap oxide of Ti, V, Nb, Ta, Mo or W, the gap in r²SCAN is typically 0 to 15% below the measured edge of absorption, by our tests."], "caution": "Some of these results are doubtful; see the notes after them.", "structure": {"cell": {"a": 10.31, "b": 11.833, "c": 7.429, "beta": 83.18}, "sites": [["Ba", "4g", 0, 0.1971, 0], ["Ba", "4i", 0.3182, 0, 0.3434], ["Mo", "4h", 0, 0.207, 0.5], ["Mo", "4i", 0.2991, 0, 0.8743], ["O", "4i", 0.1309, 0, -0.1541], ["O", "4i", 0.4007, 0, 0.6667], ["O", "8j", 0.1023, 0.1259, 0.3418], ["O", "8j", 0.0912, 0.2875, 0.6417], ["O", "8j", 0.1686, 0.3797, -0.0029]], "relaxed_in": "r²SCAN", "starting_structure": "a guess, made by putting other elements into another crystal's structure, and relaxing or resizing it with learned potentials"}, "values": {"gap_slope_with_pressure_meV_per_GPa": 16.7, "gap_slope_with_log_volume_eV": -0.63, "least_direct_gap_slope_with_log_volume_eV": -0.79, "hydrostatic_bulk_modulus_GPa": 37.5}, "measured": ["Measured on BaMoO4 (scheelite, I41/a): bulk modulus 56 GPa (high-pressure synchrotron powder X-ray diffraction)."], "ground_state": {"method": "r²SCAN", "program": "dft", "energy_above_hull_meV_per_atom": 65, "band_gap_eV": 4.29, "magnetic_order": "none"}, "notes_on_the_results": {"notes": ["With 2% less and more volume (steps of 0.02 in ln V), and the shape and atoms relaxed, the pressure changes by +0.80 and −0.70 GPa, which is a bulk modulus of 37.5 GPa. Each 1% of volume changes a by 0.46%, b by 0.18% and c by 0.36%, and the angles too.", "The r²SCAN gap changes by +13 meV when squeezed and by −12 meV when stretched, so dE/d ln V is −0.63 eV and dE/dP is 16.7 meV per GPa.", "The least direct gap changes by +17 meV when squeezed and by −15 meV when stretched, so its dE/d ln V is −0.79 eV and its dE/dP is 21.1 meV per GPa.", "A small strain leads to a lower energy, so the structure may be unstable, and these results are for it with its symmetry kept.", "A slope of under 1 eV in the volume is within the method's error, so even its sign is unsure.", "The remaining notes are on the crystal's structure and ground state.", "The crystal's relaxation moved far from the starting structure.", "The crystal lies 65 meV per atom above another structure of this formula, a measured one (COD 2300459) in space group I4_1/a."]}, "run_times": {"this_property": ["r²SCAN relaxation in a fixed cell, 7 runs (24 atoms, 96 k-points): from 23 s (6 steps) to 62 s (5 steps) on 16 vCPUs, summing to 5.3 min.", "r²SCAN single point with band energies, 3 runs (24 atoms, 24 k-points, bands at 30 k-points): 12 to 25 s each on 16 vCPUs (Intel Xeon), summing to 57 s.", "Together these used 1.7 vCPU-hours."]}}